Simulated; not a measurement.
{"material": "amorphous Si₃₁Ge₂₀Te₄₉", "nominal_atomic_percent": {"Ge": 20.0, "Si": 31.0, "Te": 49.0}, "how_its_cells_were_made": "A learned potential (a NEP) cooled 6 melts of about 100 atoms (starting temperature 1200 K) at 0.7 K/ps, under 0.3 GPa, and another, PET-MAD, annealed them. VASP, in r²SCAN+rVV10 without spin, then relaxed each glass's atoms and volume at 0 K. The melts were cooled under a load, which was chosen to bring six trial glasses near their measured densities. So fast a quench leaves more disorder than a real glass has, and the composition may really crystallise or unmix.", "cells": 6, "density": {"method": "The volume that VASP's r²SCAN+rVV10 gave after the learned potential's quench.", "known_error": "It was about 4% under the measured density in 32 chalcogenide glasses and films.", "g_per_cm3": 4.56}, "thermal_conductivity": {"method": "Calculated by the harmonic theory of Allen and Feldman, in r²SCAN+rVV10 without spin, by our plane-wave PAW DFT code. That relaxed each cell's atoms again at its volume, to 0.003 eV/Å, and found its force constants by perturbation theory, at 300 eV and Γ. They were interpolated to 4×4×4 wavevectors, with the long-ranged forces of the Born charges. Those forces are left out in cells 2 and 6, and the levels there are smeared by 0.05 eV. A mode's diffusivity sums its couplings to the others by the heat flux, and we gave that sum's delta function a Gaussian's standard deviation of 0.39 to 0.41 meV, which is four spacings of the lower half of the modes. The modes have Bose–Einstein statistics, and the structure is frozen at every temperature. Anharmonicity, the long free paths of sound waves, any electrons' heat and a film's interfaces are left out.", "known_error": "It usually reads low, and it failed its check on changes. For about 35 chalcogenide glasses and films at room temperature, it gave a median of about 0.75 of the measured value, and 0.6 to 1.15 for eight in ten. Most bulk selenides read about 0.7, as did Ge₂Sb₂Te₅, the best-measured film, while one laboratory's films and two Te-rich glasses mostly read high. It followed the changes among bulk Ge–Ga–Se glasses, but among like tellurides it did worse than assuming none. Other temperatures are unchecked, and many such glasses soften or crystallise below 600 K.", "numerical_tests": "In tests on about ten chalcogenide cells, another k-point moved the value at 300 K by up to 4%, and the recommended 500 eV by about 1% at most. Leaving out the Born charges' forces lowered it by 2 to 6%. VASP's force constants, with our own sum, gave 7% more in one cell. Twice the atoms moved GeSe₂'s by −1 ± 3%.", "at_300_k_w_per_m_k": 0.141, "its_standard_error_over_the_cells": 0.003, "by_cell_at_300_k_w_per_m_k": {"1": 0.142, "2": 0.148, "3": 0.145, "4": 0.146, "5": 0.125, "6": 0.138}, "thermal_diffusivity_at_300_k_mm2_per_s": 0.115, "by_temperature_w_per_m_k": {"100 K": 0.127, "150 K": 0.134, "200 K": 0.138, "250 K": 0.14, "300 K": 0.141, "400 K": 0.142, "500 K": 0.142, "600 K": 0.143}, "notes_on_the_results": {"cautions": ["Cell 6: Its response to a field was very uneven, or off by over 10% by the program's estimate, so it was run again without the field."]}}, "minimum_thermal_conductivity": {"method": "Cahill and Pohl's formula, for comparison, with the speeds of sound from Voigt's averages of VASP's r²SCAN+rVV10 elastic constants. For those a learned potential proposed how the ions follow a strain.", "known_error": "It reads high. For about 35 chalcogenides, the value at 300 K was a median 1.3 times the measured one, and 1.1 to 2.1 for eight in ten. Such cells' Young's moduli average about 14% under the measured ones, so the speeds are probably a little low.", "longitudinal_and_transverse_speeds_km_per_s": [2.81, 1.57], "at_300_k_w_per_m_k": 0.33, "at_high_temperature_w_per_m_k": 0.33}, "thermodynamics": {"method": "Our harmonic sums over the same r²SCAN+rVV10 modes of our DFT code, at constant volume.", "known_error": "They weren't checked against measurements. They leave out anharmonicity, expansion, the glass transition and the configurational entropy.", "heat_capacity_j_per_g_k": {"100 K": 0.186, "150 K": 0.224, "200 K": 0.246, "250 K": 0.259, "300 K": 0.268, "400 K": 0.277, "500 K": 0.282, "600 K": 0.284}, "vibrational_entropy_at_300_k_j_per_k_and_mole_of_atoms": 38.8, "zero_point_energy_mev_per_atom": 32.3}, "vibrations": {"method": "Our sums over the same harmonic r²SCAN+rVV10 modes and Allen–Feldman diffusivities of our DFT code, with the cells pooled. A participation ratio is 1 where all atoms share a mode's energy equally.", "known_error": "They weren't checked against measurements. In four cells of various glasses, VASP's wavenumbers agreed within about 5 cm⁻¹ (root mean square). So small a cell describes the lowest band poorly, and overstates a localised mode's participation ratio.", "columns": ["per cent of the modes", "their mean diffusivity in mm²/s", "per cent of the conductivity at 300 K", "their mean participation ratio at Γ", "per cent of the infrared intensity at Γ, by the Born charges of cells 1, 3, 4 and 5"], "by_wavenumber_per_cm": {"0 to 50": [15.0, 0.304, 42.9, 0.29, 3.8], "50 to 100": [27.9, 0.159, 41.3, 0.35, 8.3], "100 to 150": [13.2, 0.065, 7.8, 0.22, 12.9], "150 to 200": [10.7, 0.031, 3.0, 0.13, 15.4], "200 to 250": [6.6, 0.026, 1.5, 0.11, 8.0], "250 to 300": [3.8, 0.013, 0.4, 0.08, 6.8], "300 to 350": [7.7, 0.025, 1.5, 0.08, 24.4], "350 to 400": [7.8, 0.023, 1.3, 0.07, 15.0], "400 to 450": [3.1, 0.008, 0.2, 0.06, 2.6], "450 to 500": [3.3, 0.006, 0.1, 0.05, 2.4], "500 to 550": [0.9, 0.002, 0.0, 0.04, 0.4]}}, "dielectric_response": {"method": "Perturbation theory in r²SCAN+rVV10 by our DFT code, on one shifted k-point, with the ions' part from the harmonic modes at Γ. One soft mode can dominate that part in a cell, so these are medians over cells 1, 3, 4 and 5.", "known_error": "These weren't checked against measurements, and defect levels in a quenched cell's gap can inflate them. In 99 chalcogenide cells the electronic constant was a median 6% above that of a method in VASP, and the static one 9%. In cells 1, 3, 4 and 5, the program warned that the k-points may be too few for this response.", "electronic_dielectric_constant": 12.2, "static_dielectric_constant": 18.9, "mean_born_charges_e": {"Ge": 1.47, "Si": 1.06, "Te": -1.26}}, "run_times": ["r²SCAN+rVV10 relaxation, perturbation theory with a field and Allen–Feldman sums in our DFT code, 5 runs (100 atoms): 933 to 1,133 s each on 16 vCPUs (AMD EPYC).", "r²SCAN+rVV10 relaxation, perturbation theory and Allen–Feldman sums in our DFT code, 2 runs (100 atoms): 833 to 891 s each on 16 vCPUs (AMD EPYC)."]}